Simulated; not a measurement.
{"formula": "Ni2RuRh3", "space_group": "Fddd", "property": "plasma frequency and Fermi velocity", "method": {"name": "r²SCAN", "program": "The DFT code and BoltzTraP2 26.3.1", "known_error": "In our tests on 28 metals, its plasma frequencies missed the measured ones by 13% in the median and were mostly too high, most of all in the magnets Fe and FeSn, at 1.7 and 2.6 times the measured."}, "notes": ["BoltzTraP2 interpolated the bands from 4450 irreducible k-points. The sums over the Fermi surface are at 300 K, without spin–orbit coupling. The plasma frequency is Drude's, unscreened. All electrons are taken to have one mean free path λ, which isn't calculated. Correlations that make electrons heavier are left out.", "These are the figures of the magnetic order that is given, and can change much with that order.", "The remaining notes are on the crystal's structure and ground state.", "r²SCAN can give a metal moments that are too large, or that the real one lacks, and can choose the wrong order."], "values": {"plasma_frequency_eV": 4.45, "rms_fermi_velocity_1e5_m_per_s": 2.88, "resistivity_times_mean_free_path_1e-16_ohm_m2": 8.13, "lowest_plasma_frequency_eV": 3.66, "highest_plasma_frequency_eV": 5.43, "resistivity_times_mean_free_path_along_best_axis_1e-16_ohm_m2": 6.07, "resistivity_times_mean_free_path_along_worst_axis_1e-16_ohm_m2": 11.4, "spin_polarisation_of_current_percent": -20}, "structure": {"origin_choice": 2, "cell": {"a": 5.234, "b": 7.469, "c": 15.667}, "sites": [["Ni", "16g", 0.125, 0.125, 0.4596], ["Ru", "8a", 0.125, 0.125, 0.125], ["Rh", "8b", 0.125, 0.125, 0.625], ["Rh", "16g", 0.125, 0.125, 0.2932]], "relaxed_in": "r²SCAN", "starting_structure": "a calculated one from the Alexandria database"}, "ground_state": {"method": "r²SCAN", "program": "dft", "energy_above_hull_meV_per_atom": 66, "magnetic_order": "ferromagnetic"}, "notes_on_the_results": {"notes": ["The plasma frequency is 5.43 eV along a, 4.06 along b and 3.66 along c, with a root mean square of 4.45.", "The resistivity times λ is 6.07 × 10⁻¹⁶ Ω m² along a, 8.57 along b and 11.4 along c, with a harmonic mean of 8.13.", "The mean plasma frequency is 2.81 eV for the majority spin and 3.45 eV for the minority spin, which add in squares. In these sums the two spins have 0.62 and 0.55 states per eV and atom, with root-mean-square velocities of 2.50 and 3.26 × 10⁵ m/s. With one relaxation time, the current's spin polarisation is 20%, in favour of the minority spin."]}, "run_times": {"this_property": ["r²SCAN single point with band energies, 26 runs (12 atoms, 720 k-points, spin-polarised): from 40 s (bands at 96 k-points) to 2.3 min (bands at 280 k-points) on 16 vCPUs (Intel Xeon), summing to 34 min.", "BoltzTraP2, band interpolation and Boltzmann transport, 4 runs (12 atoms): from 6 s (32 bands, 96 irreducible k-points) to 20 s (34 bands, 1,513 irreducible k-points) on 4 vCPUs (AMD EPYC), summing to 41 s.", "BoltzTraP2, band interpolation and Boltzmann transport (12 atoms, 34 bands, 4,450 irreducible k-points): 70 s on 32 vCPUs (AMD EPYC).", "Together these used 9.6 vCPU-hours."]}}